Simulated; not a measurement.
{"formula": "C4H10Hg2O6P2", "space_group": "P2_1/c", "property": "large polarons", "method": {"name": "r²SCAN+rVV10, by Fröhlich's model and Feynman's solution of it, from the band masses, the Born charges and the vibrations at Γ, with the response to a field in r²SCAN", "program": "dft", "known_error": "In our tests on six simple semiconductors and halides, the electrons' coupling lay within 20% of the value that follows from measurements in five (listed by Devreese, arXiv:cond-mat/0004497) and was half of it in CuCl (whose measured phonon we took from memory), and holes, edges of d or f bands and compounds of Pb, Bi or Po weren't tested."}, "notes": ["Spin–orbit coupling is left out. Where an edge is made of the levels of Hg, other than s levels, it can change that carrier's mass severalfold, and the other values change with the mass.", "Masses are in electron masses, at the polar phonons' energy from each band edge, and α is the Fröhlich coupling. The model leaves out short-range forces, which can trap a carrier whatever its α.", "Here k is in the reciprocal vectors of the cell that is given.", "The remaining notes are on the crystal's structure and ground state.", "The gap in r²SCAN+rVV10 is typically 20 to 30% too narrow, by our tests."], "values": {"electron_frohlich_coupling": 4.87, "electron_polaron_binding_meV": 200, "electron_polaron_mass_m_e": 9.4, "hole_frohlich_coupling": 8.83, "hole_polaron_binding_meV": null, "hole_polaron_mass_m_e": null, "mean_longitudinal_polar_phonon_meV": 38}, "structure": {"cell": {"a": 9.354, "b": 7.751, "c": 6.833, "beta": 96.17}, "sites": [["Hg", "4e", 0.0552, 0.1429, 0.0522], ["H", "4e", 0.2108, 0.6501, 0.8139], ["H", "4e", 0.3566, 0.5902, 0.5199], ["H", "4e", 0.3764, 0.1304, 0.9755], ["H", "4e", 0.4664, 0.6532, 0.1996], ["H", "4e", 0.473, 0.0695, 0.6568], ["C", "4e", 0.4148, 0.5304, 0.2292], ["C", "4e", 0.4231, 0.0036, 0.9504], ["P", "4e", 0.2324, 0.5352, 0.115], ["O", "4e", 0.1565, 0.6936, 0.1822], ["O", "4e", 0.1653, 0.1349, 0.6691], ["O", "4e", 0.2404, 0.5394, 0.8857]], "relaxed_in": "r²SCAN+rVV10", "starting_structure": "a measured one from the Crystallography Open Database"}, "ground_state": {"method": "r²SCAN+rVV10", "program": "dft", "energy_above_hull_meV_per_atom": 65, "magnetic_order": "none"}, "notes_on_the_results": {"notes": ["ε∞ is 3.14 and ε₀ is 6.07, and 1/ε∞ − 1/ε₀, as a mean over directions, is 0.152. The longitudinal polar modes that screen most lie between 9 and 147 meV. One mean stands for them only roughly.", "Electrons, at Γ: the conductivity mass is 2.3, and α uses ⟨√m⟩² = 2.2. Summed over the polar modes, α is 4.87, and with a mean phonon of 38 meV the length √(ħ/2mω) is 6.7 Å. The polaron is bound by 200 meV, and its mass is 9.4. By direction and band, the masses run from about 1.6 to 5.1 or more, so one mass stands for them only roughly. The band is no ellipsoid, and by a rough estimate its warping could change the polaron's mass by a tenth to a fifth.", "Holes, at the zone-boundary point k = (0, 0.5, 0.5): the conductivity mass is 5.7, and α uses ⟨√m⟩² = 7.5, over 2 bands. Summed over the polar modes, α is 8.83, and with a mean phonon of 38 meV the length √(ħ/2mω) is 3.7 Å. The polaron is bound by 422 meV, and its mass is 860. With the band's anisotropy, the coupling adds to the polaron's mass, to first order, as α = 12.79 would in a round band. The bands' mixing, which is left out, would make the polaron heavier. By direction and band, the masses run from about 1.6 to 180 or more, so one mass stands for them only roughly. The polaron's binding and mass count as no value, since so strongly coupled a carrier may well trap itself and hop, which a large polaron's model doesn't describe.", "Each band within 0.12 eV of an edge is calculated out to 0.4 Å⁻¹ from it, and interpolated smoothly between the calculated directions. The conductivity mass is from the carriers' mean squared speed in those bands, by Boltzmann's weights. Their kT is set to two fifths of the phonons' energy, so that a parabolic band's current would be carried at that energy.", "For the coupling and the range of masses, a band is taken as a parabola in each direction, which understates α and the polaron's mass where it flattens further out. Where it doesn't reach the phonons' energy, the parabola is fitted where it comes nearest to that, and is rough. In the coupling, a split-off band counts by its Boltzmann factor at 300 K, or is left out if it's over 0.04 eV away and flat in some direction. A polaron's mass is the conductivity mass times the factor that Feynman's whole solution gives for the ellipsoid that best fits its band."]}, "run_times": {"this_property": ["r²SCAN+rVV10 finite-difference Γ-point phonons with their ground state (48 atoms, 24 k-points): 10 min on 16 vCPUs (Intel Xeon).", "r²SCAN DFPT permittivity and Born charges with their ground state (48 atoms, 24 k-points, further k-points of its own for the field's response): 34 s on 16 vCPUs (Intel Xeon).", "r²SCAN+rVV10 single point with band energies, 3 runs (48 atoms, 24 k-points): from 13 s (bands at 1 k-point) to 50 s (bands at 105 k-points) on 16 vCPUs (Intel Xeon), summing to 1.8 min.", "Together these used 3.3 vCPU-hours."]}}